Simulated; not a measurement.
{"formula": "TaPd5Zn", "space_group": "P4/mmm", "property": "optical response and colour of a metal", "method": {"name": "r²SCAN", "program": "dft", "known_error": "In our tests on 21 metals, its reflectance near 633 nm missed the measured one by 4 percentage points in the median, but by 19 to 28 in copper, TiN and AuAl₂, and in an earlier test by 38 in VN."}, "notes": ["The spectrum is that of independent particles, without local fields or spin–orbit coupling. The free electrons' damping isn't calculated, but taken as 0.1 eV. The transitions between bands are smeared by 0.1 eV, and their lifetimes, which would smooth peaks and dips, are left out.", "A reflectance is a flat surface's at normal incidence, and the colour is that of its mirror reflection in daylight. They and ε are means over polarisations. The film is free-standing and has that mean ε, and the sunlight is AM1.5G. The sphere is far smaller than the wavelength, and a value for a range is a mean over photon energy. The dip is the lowest clear local minimum from 390 to 750 nm, and its place is only rough.", "The lowest plasmon is taken as the first energy at which ε₁ rises through zero with an ε₂ under 2, or under 5 if that zero is sharp. The strongest peak of energy loss can lie far higher. Over 8 eV ε₁ often grazes zero, so the plasmon can be many eV wide, and another zero could have counted. Its energy hasn't been tested against measurement."], "structure": {"cell": {"a": 3.979, "c": 6.897}, "sites": [["Ta", "1a", 0, 0, 0], ["Pd", "1c", 0.5, 0.5, 0], ["Pd", "4i", 0, 0.5, 0.2722], ["Zn", "1d", 0.5, 0.5, 0.5]], "relaxed_in": "r²SCAN", "starting_structure": "a calculated one from the Alexandria database"}, "values": {"unscreened_plasma_energy_of_free_electrons_eV": 3.91, "least_unscreened_plasma_energy_over_polarisations_eV": 3.14, "polarisation_of_plasmon_and_onset": "across c", "lowest_plasmon_eV": 9.61, "interband_onset_eV": null, "reflectance_percent": {"450 nm": 60, "550 nm": 63, "633 nm": 58, "650 nm": 57}, "permittivity_at_633_nm": {"ε1": 25, "ε2": 35}, "dip_in_reflectance": {"wavelength_nm": 460, "reflectance_percent": 59}, "interband_ε2": {"0.5 eV": 8.3, "0.75 eV": 7.6, "1 eV": 7.6, "1.25 eV": 14, "1.5 eV": 18, "2 eV": 36, "3 eV": 28, "5 eV": 6.9}, "colour_CIELAB": {"L*": 83, "a*": -5, "b*": 1, "C*": 5}, "sunlight_absorbed_by_an_opaque_piece_percent": 45, "daylight_through_a_10_nm_film_percent": 9, "width_of_hyperbolic_range_eV": 0.0, "absorption_of_a_small_sphere_in_water_um2_per_um3": {"400 to 700 nm": 7.3, "700 to 1350 nm": 2.2}, "mean_interband_ε2_from_800_to_2500_nm": 11}, "ground_state": {"method": "r²SCAN", "program": "dft", "energy_above_hull_meV_per_atom": 45, "magnetic_order": "none"}, "notes_on_the_results": {"notes": ["The free electrons' plasma energy is 3.91 eV (4.2 across c and 3.1 along c). The plasmon is given for light polarised across c, where the crystal conducts best. That polarisation's ε₁ first rises through zero at 0.77 eV, but with an ε₂ of 7.7 that is too damped to count as a plasmon. The lowest zero that is sharp, or has little loss, is the plasmon at 9.61 eV.", "Up to 8 eV, the mean ε₂ of the transitions between bands has a local peak of 45 at 2.3 eV. For light polarised across c, the ε₂ of the transitions between bands is already over 1 at 0.3 eV, the lowest energy that is looked at, so no onset is given. A clear window, in which it stays under 1 just above the plasmon, is looked for only where the plasmon lies under 5 eV.", "Between 0.5 and 5 eV, a small sphere of it in water absorbs with its most prominent peak at 0.75 eV, where its cross-section for each volume is 7.3 μm² per μm³ and ε is −2.0 + 8.1i for the polarisation that absorbs most. By 5 eV that cross-section has risen further, to 77. The sphere's plasmon needs ε₁ near −3.5 and a small ε₂.", "From 0.50 eV to 0.77 eV, ε₁ is negative for one polarisation and positive for another. But to count as hyperbolic it has to be larger in size than ε₂ in both, and no such range is 0.05 eV wide. Within that stretch it comes nearest at 0.71 eV, where ε is −6.2 + 9.1i across c and 11 + 18i along c."]}, "run_times": {"this_property": ["r²SCAN single point with independent-particle optics (7 atoms, 512 k-points, 122 bands, k·p interpolation between the k-points): 1.9 min on 4 vCPUs (AMD EPYC)."]}}